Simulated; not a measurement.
{"material": "amorphous As₄₀S₅₀Se₁₀", "nominal_atomic_percent": {"As": 40.0, "S": 50.0, "Se": 10.0}, "how_its_cells_were_made": "A learned potential (a NEP) cooled 6 melts of about 100 atoms (starting temperature 1200 K) at 0.7 K/ps, under 0.3 GPa, and another, PET-MAD, annealed them. VASP, in r²SCAN+rVV10 without spin, then relaxed each glass's atoms and volume at 0 K. The melts were cooled under a load, which was chosen to bring six trial glasses near their measured densities. So fast a quench leaves more disorder than a real glass has, and the composition may really crystallise or unmix.", "cells": 6, "density": {"method": "The volume that VASP's r²SCAN+rVV10 gave after the learned potential's quench.", "known_error": "It was about 4% under the measured density in 32 chalcogenide glasses and films.", "g_per_cm3": 3.35}, "thermal_conductivity": {"method": "Calculated by the harmonic theory of Allen and Feldman, in r²SCAN+rVV10 without spin, by our plane-wave PAW DFT code. That relaxed each cell's atoms again at its volume, to 0.003 eV/Å, and found its force constants by perturbation theory, at 300 eV and Γ. They were interpolated to 4×4×4 wavevectors, with the long-ranged forces of the Born charges. A mode's diffusivity sums its couplings to the others by the heat flux, and we gave that sum's delta function a Gaussian's standard deviation of 0.52 to 0.55 meV, which is four spacings of the lower half of the modes. The modes have Bose–Einstein statistics, and the structure is frozen at every temperature. Anharmonicity, the long free paths of sound waves, any electrons' heat and a film's interfaces are left out.", "known_error": "It usually reads low, and it failed its check on changes. For about 35 chalcogenide glasses and films at room temperature, it gave a median of about 0.75 of the measured value, and 0.6 to 1.15 for eight in ten. Most bulk selenides read about 0.7, as did Ge₂Sb₂Te₅, the best-measured film, while one laboratory's films and two Te-rich glasses mostly read high. It followed the changes among bulk Ge–Ga–Se glasses, but among like tellurides it did worse than assuming none. Other temperatures are unchecked, and many such glasses soften or crystallise below 600 K.", "numerical_tests": "In tests on about ten chalcogenide cells, another k-point moved the value at 300 K by up to 4%, and the recommended 500 eV by about 1% at most. Leaving out the Born charges' forces lowered it by 2 to 6%. VASP's force constants, with our own sum, gave 7% more in one cell. Twice the atoms moved GeSe₂'s by −1 ± 3%.", "cautions": ["Some of these results are doubtful; see the notes after them."], "at_300_k_w_per_m_k": 0.178, "its_standard_error_over_the_cells": 0.008, "by_cell_at_300_k_w_per_m_k": {"1": 0.193, "2": 0.189, "3": 0.189, "4": 0.176, "5": 0.141, "6": 0.18}, "thermal_diffusivity_at_300_k_mm2_per_s": 0.126, "by_temperature_w_per_m_k": {"100 K": 0.148, "150 K": 0.163, "200 K": 0.171, "250 K": 0.175, "300 K": 0.178, "400 K": 0.181, "500 K": 0.182, "600 K": 0.183}, "notes_on_the_results": {"cautions": ["In cell 3, some interpolated modes away from Γ are imaginary, and are left out."]}}, "minimum_thermal_conductivity": {"method": "Cahill and Pohl's formula, for comparison, with the speeds of sound from Voigt's averages of VASP's r²SCAN+rVV10 elastic constants. For those a learned potential proposed how the ions follow a strain.", "known_error": "It reads high. For about 35 chalcogenides, the value at 300 K was a median 1.3 times the measured one, and 1.1 to 2.1 for eight in ten. Such cells' Young's moduli average about 14% under the measured ones, so the speeds are probably a little low.", "longitudinal_and_transverse_speeds_km_per_s": [2.49, 1.33], "at_300_k_w_per_m_k": 0.31, "at_high_temperature_w_per_m_k": 0.32}, "thermodynamics": {"method": "Our harmonic sums over the same r²SCAN+rVV10 modes of our DFT code, at constant volume.", "known_error": "They weren't checked against measurements. They leave out anharmonicity, expansion, the glass transition and the configurational entropy.", "heat_capacity_j_per_g_k": {"100 K": 0.27, "150 K": 0.341, "200 K": 0.383, "250 K": 0.407, "300 K": 0.423, "400 K": 0.439, "500 K": 0.447, "600 K": 0.452}, "vibrational_entropy_at_300_k_j_per_k_and_mole_of_atoms": 35.4, "zero_point_energy_mev_per_atom": 35.3}, "vibrations": {"method": "Our sums over the same harmonic r²SCAN+rVV10 modes and Allen–Feldman diffusivities of our DFT code, with the cells pooled. A participation ratio is 1 where all atoms share a mode's energy equally.", "known_error": "They weren't checked against measurements. In four cells of various glasses, VASP's wavenumbers agreed within about 5 cm⁻¹ (root mean square). So small a cell describes the lowest band poorly, and overstates a localised mode's participation ratio.", "columns": ["per cent of the modes", "their mean diffusivity in mm²/s", "per cent of the conductivity at 300 K", "their mean participation ratio at Γ", "per cent of the infrared intensity at Γ, by the Born charges of every cell"], "by_wavenumber_per_cm": {"0 to 50": [12.5, 0.35, 38.1, 0.45, 0.6], "50 to 100": [18.7, 0.189, 30.5, 0.43, 2.2], "100 to 150": [15.3, 0.108, 14.0, 0.35, 3.8], "150 to 200": [12.0, 0.043, 4.3, 0.2, 4.7], "200 to 250": [6.8, 0.016, 0.9, 0.07, 13.5], "250 to 300": [6.8, 0.055, 2.8, 0.11, 33.6], "300 to 350": [13.3, 0.063, 6.0, 0.18, 28.5], "350 to 400": [13.5, 0.036, 3.3, 0.15, 12.5], "400 to 450": [0.4, 0.007, 0.0, 0.03, 0.4], "450 to 500": [0.3, 0.0, 0.0, 0.02, 0.1], "500 to 550": [0.3, 0.0, 0.0, 0.02, 0.0], "550 to 600": [0.1, 0.001, 0.0, 0.02, 0.2]}}, "dielectric_response": {"method": "Perturbation theory in r²SCAN+rVV10 by our DFT code, on one shifted k-point, with the ions' part from the harmonic modes at Γ. One soft mode can dominate that part in a cell, so these are medians over every cell.", "known_error": "These weren't checked against measurements, and defect levels in a quenched cell's gap can inflate them. In 99 chalcogenide cells the electronic constant was a median 6% above that of a method in VASP, and the static one 9%.", "electronic_dielectric_constant": 6.65, "static_dielectric_constant": 9.58, "mean_born_charges_e": {"As": 1.9, "S": -1.31, "Se": -1.03}}, "run_times": ["r²SCAN+rVV10 relaxation, perturbation theory with a field and Allen–Feldman sums in our DFT code, 6 runs (100 atoms): 531 to 805 s each on 16 vCPUs (AMD EPYC)."]}